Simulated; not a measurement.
{"formula": "CaScPdPt", "space_group": "F-43m", "property": "relaxed structure and formation energy", "method": {"name": "r²SCAN", "program": "our DFT code", "known_error": "On alloys and other crystals with few anions or none in our tests, it missed measured formation enthalpies by 0.05 eV per atom and volumes by 1.5% on average. Its competing phases and elements may have used any of our builds. Put on one zero, their energies agreed within 0.13 meV per atom in nine of ten, but about one magnetic run in fifty ended in another state."}, "notes": ["A learned potential took the relaxation's first steps, and DFT finished it. No distortion of lower symmetry was looked for, except any that an order of spins or orbitals brings, so the crystal may be unstable against one.", "The values with spin–orbit coupling rest on a further run, with no atom moved. All the others leave it out. In our tests on six compounds, our DFT code and VASP differed by 0.01 eV per atom on average in the coupling's effect on the formation energy.", "The hull is built from a list of measured and predicted phases of these elements, in the same method. Most of those were relaxed by a learned potential and then loosely by DFT, which in a few left the potential's cell as it was.", "In our tests the cohesive energies of 22 transition metals missed by 0.4 eV per atom on average, and a compound carries its elements' errors in proportion.", "The states at the Fermi level are averaged over about 0.1 eV.", "Our list of phases has no other structure of this formula, so none was compared."], "structure": {"cell": {"a": 6.733}, "sites": [["Ca", "4a", 0, 0, 0], ["Sc", "4b", 0.5, 0.5, 0.5], ["Pd", "4c", 0.25, 0.25, 0.25], ["Pt", "4d", 0.75, 0.75, 0.75]], "relaxed_in": "r²SCAN", "before_relaxation": {"source": "a calculated one from the Alexandria database", "space_group": "F-43m", "cell": {"a": 6.775}, "sites": [["Ca", "4a", 0, 0, 0], ["Sc", "4b", 0.5, 0.5, 0.5], ["Pd", "4c", 0.25, 0.25, 0.25], ["Pt", "4d", 0.75, 0.75, 0.75]]}}, "values": {"formation_energy_eV_per_atom": -0.918, "energy_above_hull_meV_per_atom": 77, "cohesive_energy_eV_per_atom": 4.89, "band_gap_eV": 0.0, "states_at_fermi_level_per_eV_per_atom": 0.52, "unenhanced_sommerfeld_coefficient_mJ_per_K2_per_mol_of_atoms": 1.23, "density_g_per_cm3": 8.41, "volume_Å3_per_atom": 19.08, "magnetic_order": "none", "formation_energy_with_spin_orbit_eV_per_atom": -0.896, "band_gap_with_spin_orbit_eV": 0.0, "states_at_fermi_level_with_spin_orbit_per_eV_per_atom": 0.54, "dimensions_of_bonding": 3, "is_polar": false, "nearest_neighbours_Å": {"Ca–Pd": 2.92, "Ca–Pt": 2.92, "Sc–Pd": 2.92}, "neighbours": {"Ca": "4 Pd at 2.92 Å, 4 Pt at 2.92 Å and 6 Sc at 3.37 Å", "Sc": "4 Pd at 2.92 Å, 4 Pt at 2.92 Å and 6 Ca at 3.37 Å", "Pd": "4 Sc at 2.92 Å, 4 Ca at 2.92 Å and 6 Pt at 3.37 Å", "Pt": "4 Ca at 2.92 Å, 4 Sc at 2.92 Å and 6 Pd at 3.37 Å"}, "lowest_mixture_of_other_formulas": [{"formula": "CaPd", "space_group": "Cmcm", "share_of_atoms": 0.5, "formation_energy_eV_per_atom": -0.67, "structure_is_by_analogy": true}, {"formula": "ScPt", "space_group": "Cmcm", "share_of_atoms": 0.5, "formation_energy_eV_per_atom": -1.32, "structure_is_from": "OQMD"}], "energy_above_that_mixture_meV_per_atom": 77}, "notes_on_the_results": {"notes": ["The formation energy is relative to fcc Ca, hcp Sc (ferromagnetic in r²SCAN, unlike the real metal; the moments lower that metal by about 40 meV per Sc atom), fcc Pd (ferromagnetic in r²SCAN, unlike the real metal; the moments lower that metal by about 10 meV per Pd atom) and fcc Pt.", "The ScPt in the mixture lies 15 meV per atom below a measured form, which is in space group Pm-3m (COD 1523662).", "No lower state came from starting with parallel or opposed spins."]}, "run_times": {"relaxation_and_ground_state": ["The learned potential PET-MAD, first guess at the structure, which DFT may not use (4 atoms): 9 s on 4 vCPUs (AMD EPYC).", "Our DFT code, r²SCAN single point, 8 runs: from 4 s (4 atoms, 432 k-points, spin-polarised, light settings) to 20 s (8 atoms, 256 k-points, spin-polarised, light settings) on 4 vCPUs, summing to 69 s.", "Our DFT code, r²SCAN relaxation, 2 runs (4 atoms, 4 steps): 7 s (8×8×8 k-mesh) and 16 s (14×14×14 k-mesh) on 4 vCPUs.", "Our DFT code, r²SCAN single point with band energies (4 atoms, 8×8×8 k-mesh, bands at 108 k-points): 12 s on 4 vCPUs (AMD EPYC).", "Our DFT code, r²SCAN single point with density of states (4 atoms, 12×12×12 k-mesh): 8 s on 4 vCPUs (Intel Xeon).", "Our DFT code, r²SCAN+SOC single point with density of states (4 atoms, 12×12×12 k-mesh): 13 s on 16 vCPUs (AMD EPYC).", "Together these used 12 vCPU-minutes."]}}